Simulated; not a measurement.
{"formula": "CsYbBr3", "space_group": "Pm-3m", "property": "lattice thermal conductivity", "of": {"temperature_K": 300}, "method": {"name": "harmonic phonons by finite displacements in r²SCAN+rVV10", "program": "Our DFT code for the forces and phonopy 4.13 for the interpolation, with our own scripts for the force constants and sums", "known_error": "In our tests of r²SCAN, 11 of 136 crystals with a measured structure had an imaginary mode, and in 7 crystals whose lowest mode was at 20i to 73i cm⁻¹, VASP's lay within 9 cm⁻¹ of it."}, "notes": ["The values leave out spin–orbit coupling.", "The remaining notes are on the crystal's structure and ground state.", "r²SCAN binds trivalent Yb too weakly, by about 0.6 eV for each Yb atom beyond its usual error, and divalent YbCl₂ by 0.4, in our tests against measurement.", "r²SCAN puts ytterbium's filled 4f states too high, so the real gap may be much wider than r²SCAN's.", "With spin–orbit coupling a gap in r²SCAN+rVV10 is usually too narrow, so it needn't be nearer the real one than the gap without."], "caution": "Some of these results are doubtful; see the notes after them.", "values": {"conductivity_W_per_m_K": null}, "structure": {"cell": {"a": 5.651}, "sites": [["Cs", "1a", 0, 0, 0], ["Yb", "1b", 0.5, 0.5, 0.5], ["Br", "3c", 0, 0.5, 0.5]], "relaxed_in": "r²SCAN+rVV10", "starting_structure": "a calculated one from the Materials Project"}, "ground_state": {"method": "r²SCAN+rVV10", "program": "our DFT code", "energy_above_hull_meV_per_atom": 0, "magnetic_order": "none"}, "notes_on_the_results": {"notes": ["No conductivity was calculated, since the Boltzmann equation needs every phonon to be real.", "There are imaginary modes at 2 of the 6 wavevectors that were calculated. The lowest calculated mode is 21i cm⁻¹ at R. It has 100% of its kinetic energy on Br. Br moves furthest. So the crystal would probably distort at 0 K, unless zero-point motion prevents it. Heat can make such a structure stable, which harmonic phonons can't show."]}, "run_times": {"this_property": ["Our DFT code, r²SCAN+rVV10 single point (5 atoms, 8×8×8 k-mesh): 20 s on 4 vCPUs (AMD EPYC).", "Our DFT code, r²SCAN+rVV10 single point, 15 runs: from 17 s (5 atoms, 8×8×8 k-mesh) to 75 s (20 atoms, 128 k-points) on 16 vCPUs (AMD EPYC), summing to 9.9 min.", "Our DFT code, r²SCAN DFPT permittivity and Born charges with their ground state (5 atoms, 128 k-points, 128-point k-mesh for the field's response in a reduced basis, 768-point k-mesh for the sum of the electric susceptibility): 1.7 min on 4 vCPUs (AMD EPYC).", "phonopy, phonon spectrum and thermal properties from given force constants (5 atoms): 2 s on 4 vCPUs (AMD EPYC).", "phonopy, phonon density of states from given force constants (5 atoms): 1 s on 4 vCPUs (Intel Xeon).", "Together these used 2.8 vCPU-hours."]}}